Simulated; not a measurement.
{"formula": "Y2ZnO4", "space_group": "Fd-3m", "property": "relaxed structure and formation energy", "method": {"name": "r²SCAN", "program": "dft", "known_error": "On oxides and halides in our tests, it missed measured formation enthalpies by 0.07 eV per atom and volumes by 1% on average. Its competing phases and elements may have used any of our builds. Put on one zero, their energies agreed within 0.13 meV per atom in nine of ten, but about one magnetic run in fifty ended in another state."}, "notes": ["A learned potential took the relaxation's first steps, and DFT finished it. No distortion of lower symmetry was looked for, except any that an order of spins or orbitals brings, so the crystal may be unstable against one.", "The hull is built from a list of measured and predicted phases of these elements, in the same method. Most of those were relaxed by a learned potential and then loosely by DFT, which in a few left the potential's cell as it was.", "In our tests the cohesive energies of 22 transition metals missed by 0.4 eV per atom on average, and a compound carries its elements' errors in proportion.", "The formation energy is relative to hcp Y (ferromagnetic in r²SCAN, unlike the real metal; the moments lower that metal by about 40 meV per Y atom), hcp Zn and O₂ molecules.", "The gap in r²SCAN is typically 20 to 30% too narrow, by our tests."], "values": {"formation_energy_eV_per_atom": -3.037, "energy_above_hull_meV_per_atom": 196, "cohesive_energy_eV_per_atom": 6.05, "band_gap_eV": 3.19, "gap_is_direct": true, "least_direct_gap_eV": 3.19, "density_g_per_cm3": 5.13, "volume_Å3_per_atom": 14.2, "magnetic_order": "none", "dimensions_of_bonding": 3, "is_polar": false, "nearest_neighbours_Å": {"Zn–O": 2.09, "Y–O": 2.27}, "neighbours": {"Y": "6 O at 2.27 Å [YO₆ octahedron]", "Zn": "4 O at 2.09 Å [ZnO₄ tetrahedron]", "O": "1 Zn at 2.09 Å and 3 Y at 2.27 Å"}, "shortest_distances_of_other_pairs_Å": {"Y–Y": 3.28, "Y–Zn": 3.84}, "lowest_mixture_of_other_formulas": [{"formula": "Y2O3", "space_group": "Ia-3", "share_of_atoms": 0.714, "formation_energy_eV_per_atom": -3.871, "structure_is_from": "the Materials Project"}, {"formula": "ZnO", "space_group": "P6_3mc", "share_of_atoms": 0.286, "formation_energy_eV_per_atom": -1.636, "structure_is_from": "the Materials Project"}], "energy_above_that_mixture_meV_per_atom": 196}, "structure": {"origin_choice": 2, "cell": {"a": 9.265}, "sites": [["Y", "16c", 0, 0, 0], ["Zn", "8b", 0.375, 0.375, 0.375], ["O", "32e", 0.2448, 0.2448, 0.2448]], "relaxed_in": "r²SCAN", "before_relaxation": {"source": "a calculated one from the Open Quantum Materials Database", "space_group": "Fd-3m", "origin_choice": 2, "cell": {"a": 9.265}, "sites": [["Y", "16c", 0, 0, 0], ["Zn", "8b", 0.375, 0.375, 0.375], ["O", "32e", 0.2451, 0.2451, 0.2451]]}}, "notes_on_the_results": {"notes": ["Through its 6 O, Y shares edges with 6 Y, and corners with 6 Zn. Through its 4 O, Zn shares corners with 12 Y.", "Another structure of this formula, one built by analogy with a form of Y₂HgO₄, in space group C2/m, lies 133 meV per atom below the crystal. That structure has a formation energy of −3.170 eV per atom and 14.1 Å³ per atom, and is listed with 14 atoms in its primitive cell. On its own mesh of k-points, that structure's gap is 3.5 eV in r²SCAN.", "No moments survive from a start with parallel spins.", "The band gap is direct, at Γ."]}, "run_times": {"relaxation_and_ground_state": ["The learned potential PET-MAD, first guess at the structure, which DFT may not use (14 atoms): 11 s on 4 vCPUs (Intel Xeon).", "r²SCAN single point, 2 runs (14 atoms): 7 s (6×6×6 k-mesh) and 10 s (4×4×4 k-mesh, spin-polarised) on 4 vCPUs (AMD EPYC).", "r²SCAN relaxation (14 atoms, 4×4×4 k-mesh, 4 steps): 9 s on 4 vCPUs (AMD EPYC).", "r²SCAN single point with band energies, 2 runs (14 atoms, 4×4×4 k-mesh): 7 s (bands at 2 k-points) and 10 s (bands at 32 k-points) on 4 vCPUs (AMD EPYC).", "Together these used 3.6 vCPU-minutes."]}}